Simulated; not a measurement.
{"formula": "Mg(H2SO4)2(HSO4)2", "space_group": "P2_1/c", "property": "surface energy and band edges", "of": {"face": "(0 1 0)", "termination": "2 H (out of H2O), with O (out of H2O) at 0.45 Å and O at 0.73 Å beneath it as cut"}, "method": {"name": "r²SCAN+rVV10 on a slab, with HSE06 for the band edges that are marked so", "program": "dft", "known_error": "In our tests on ten faces, ionisation energies were on average 0.4 eV off in HSE06 and 0.8 in r²SCAN, and up to 1.1 and 1.7 too low (MgO), and seven faces' affinities 0.3 and 0.4 eV off on average, and up to 0.9 and 1.2; the surface energy is untested."}, "notes": ["The band edges are the crystal's own, and leave out the face's states in the gap.", "Layers, chains or molecules can stay where the learned potential left them, with forces under the limit, so the outer atoms' moves are unsure.", "The cut isn't flat, but goes round some atoms.", "The cut breaks only hydrogen bonds, 10.6 H···O (1.53 to 1.54 Å) per nm², for the two new faces together.", "The slab is bare and stoichiometric. A learned potential (PET-OMat) chose its cut and starting positions, from which r²SCAN+rVV10 relaxed it, with its middle held. A reconstruction may have been missed.", "The remaining notes are on the crystal's structure and ground state.", "The gap in r²SCAN+rVV10 is typically 20 to 30% too narrow, by our tests."], "caution": "Some of these results are doubtful; see the notes after them.", "values": {"surface_energy_J_per_m2": 0.29, "ionisation_energy_eV": 8.41, "electron_affinity_eV": 1.45, "ionisation_energy_hse06_eV": 9.29, "electron_affinity_hse06_eV": 0.99, "gap_at_face_eV": 6.63, "filled_surface_states_above_valence_top_eV": 0.33, "tensile_surface_stress_averaged_over_directions_N_per_m": 0.5, "outer_atoms_move_out_from_slab_middle_A": {"H": {"least": -1.0, "greatest": -0.67}}}, "structure": {"cell": {"a": 5.053, "b": 15.201, "c": 7.694, "beta": 104.6}, "sites": [["Mg", "2a", 0, 0, 0], ["H", "4e", 0.1728, 0.2316, 0.7984], ["H", "4e", 0.2797, 0.5246, 0.0901], ["H", "4e", 0.4403, 0.7384, 0.8597], ["S", "4e", 0.1345, 0.6664, 0.2486], ["S", "4e", 0.4195, 0.085, 0.7594], ["O", "4e", 0.0218, 0.1075, 0.1696], ["O", "4e", 0.0531, 0.2354, 0.3649], ["O", "4e", 0.2893, 0.6286, 0.1339], ["O", "4e", 0.2881, 0.0578, 0.8976], ["O", "4e", 0.2741, 0.0411, 0.5787], ["O", "4e", 0.2922, 0.5623, 0.6989], ["O", "4e", 0.3228, 0.7168, 0.4044], ["O", "4e", 0.3744, 0.1794, 0.7185]], "relaxed_in": "r²SCAN+rVV10", "starting_structure": "a calculated one from the Materials Project", "slab": {"atoms": 108, "thickness_A": 30.4, "surface_cell": {"a": 5.05, "b": 7.69, "gamma": 104.6}}}, "ground_state": {"method": "r²SCAN+rVV10", "program": "dft", "energy_above_hull_meV_per_atom": 0, "magnetic_order": "none"}, "notes_on_the_results": {"notes": ["Relaxing moves H atoms by up to 2.0 Å, so the values are of a face that has rearranged, and may no longer end as it was cut.", "The gap is wider than any in our tests, so the band edges may be off by more than in those."]}, "run_times": {"this_property": ["The learned potential PET-OMat, first guess at the structure, which DFT may not use (54 atoms): 24 s on 4 vCPUs (AMD EPYC).", "The learned potential PET-OMat, screening and relaxations of candidate slabs, 5 runs: from 4.5 min (at most 128 atoms, 1 face) to 27 min (at most 200 atoms, 9 faces) on 16 vCPUs, summing to 53 min.", "r²SCAN+rVV10 relaxation in a fixed cell, 8 runs (cell with vacuum): from 48 s (108 atoms, 12 k-points, 6 steps) to 3.3 min (162 atoms, 8 k-points, 11 steps) on 16 vCPUs (AMD EPYC), summing to 16 min.", "r²SCAN+rVV10 single point, 14 runs: from 9 s (54 atoms, 24 k-points) to 75 s (162 atoms, 8 k-points, cell with vacuum) on 16 vCPUs, summing to 7.9 min.", "r²SCAN+rVV10 single point with band energies, 6 runs: from 7 s (54 atoms, 10 k-points, bands at 1 k-point) to 4.0 min (162 atoms, 8 k-points, bands at 18 k-points, cell with vacuum) on 16 vCPUs (AMD EPYC), summing to 12 min.", "HSE06 single point with band energies (54 atoms, 10 k-points, bands at 1 k-point): 26 s on 16 vCPUs (AMD EPYC).", "HSE06 single point, 3 runs (cell with vacuum): from 54 s (54 atoms, 6 k-points) to 1.9 min (108 atoms, 3 k-points) on 16 vCPUs (AMD EPYC), summing to 4.4 min.", "Together these used 25 vCPU-hours.", "These runs were for 4 cuts of its faces together."]}}